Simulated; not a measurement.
{"formula": "ZrGeO4", "space_group": "I4_1/amd", "property": "lattice thermal conductivity", "of": {"temperature_K": 300}, "method": {"name": "the phonons' Boltzmann equation with three-phonon, four-phonon and isotope scattering, and wave-like tunnelling between branches, on forces from r²SCAN", "program": "The DFT code, phono3py 4.13 and FourPhonon 1.3, with our own scripts for the force constants", "known_error": "In our test of r²SCAN near 300 K on 44 crystals that are bonded in three dimensions, it lay typically 13% above single crystals' measured values and 50% above polycrystals', and one in ten was off by a factor of 2."}, "notes": ["The crystal is taken as perfectly ordered, and any mixing of its elements on one kind of site, as in a solid solution, would usually lower the conductivity, and greatly if their masses differ widely.", "The conductivity is a mean over directions, for the perfect lattice as it is at 0 K, whether or not that survives to this temperature.", "The force constants were fitted to the forces in 76 randomly displaced supercells, with Born charges found by perturbation theory with r²SCAN.", "The strongest bonds set the cubic forces' share, which says little of a loosely held atom.", "The carriers' medians are weighted by the heat that each mode carries, and that of the free path needn't be the product of the other two. These medians follow whichever modes still carry the heat, so more scattering can raise them.", "Branches are counted from the lowest at each wavevector.", "The phonons' mesh has 686 wavevectors, and a listed mode's share of the heat is that of all its equivalent wavevectors together. The modes nearest Γ also stand for the longer waves that the mesh misses, so their shares, and those of the lowest frequencies, depend on the mesh.", "Tunnelling between branches is in the conductivity, and is left out of the shares of the heat and of the medians.", "The grains' walls are taken to scatter every phonon. The values by axis within one grain have the bulk crystal's tunnelling.", "Wavevectors q are in the reciprocal axes of the conventional cell.", "The remaining notes are on the crystal's structure and ground state.", "The gap in r²SCAN is typically 20 to 30% too narrow, by our tests."], "caution": "The crystal's structure or ground state is in some doubt; see the notes after the results.", "structure": {"origin_choice": 2, "cell": {"a": 6.712, "c": 6.276}, "sites": [["Zr", "4a", 0, 0.75, 0.125], ["Ge", "4b", 0, 0.25, 0.375], ["O", "16h", 0, 0.0626, 0.1828]], "relaxed_in": "r²SCAN", "starting_structure": "a calculated one from the Open Quantum Materials Database"}, "values": {"conductivity_W_per_m_K": 14, "conductivity_by_axis_W_per_m_K": {"a": 13, "b": 13, "c": 16}, "isotopically_pure_conductivity_W_per_m_K": 14, "conductivity_in_100_nm_grains_W_per_m_K": 9.4, "conductivity_by_axis_within_one_100_nm_grain_W_per_m_K": {"a": 8.8, "b": 8.8, "c": 11}, "frequency_below_which_heat_is_carried_in_100_nm_grains_cm-1": {"50%": 120, "90%": 270}, "percent_of_heat_by_the_lowest_three_branches_in_100_nm_grains": 57, "lattice_thermal_diffusivity_mm2_per_s": 5.4, "isochoric_heat_capacity_MJ_per_m3_K": 2.56, "heat_carriers": {"median_free_path_nm": 35, "median_speed_km_per_s": 3.7, "median_lifetime_ps": 8.9, "percent_of_heat_capacity_that_carries_half_the_heat": 1.8}, "frequency_below_which_heat_is_carried_cm-1": {"50%": 96, "90%": 235}, "percent_of_heat_by_frequency_cm-1": {"0 to 50": 15, "50 to 100": 38, "100 to 150": 20, "150 to 200": 12, "200 to 250": 7, "250 to 300": 3, "300 to 350": 1, "over 350": 4}, "percent_of_heat_by_branch": {"1": 33, "2": 22, "3": 14, "4": 4, "5": 2, "6": 3, "7 to 36": 22}, "modes_that_carry_the_most_heat": [{"branch": 1, "at": "q = (1/7, 0, 0)", "equivalent_wavevectors": 4, "frequency_cm-1": 19, "speed_km_per_s": 2.7, "lifetime_ps": 240, "percent_of_heat": 4.1}, {"branch": 3, "at": "q = (1/7, 0, 1/7)", "equivalent_wavevectors": 8, "frequency_cm-1": 85, "speed_km_per_s": 8.0, "lifetime_ps": 12, "percent_of_heat": 3.0}, {"branch": 1, "at": "q = (1/7, 0, 1/7)", "equivalent_wavevectors": 8, "frequency_cm-1": 37, "speed_km_per_s": 3.7, "lifetime_ps": 50, "percent_of_heat": 2.8}, {"branch": 2, "at": "q = (1/7, 0, 0)", "equivalent_wavevectors": 4, "frequency_cm-1": 29, "speed_km_per_s": 4.0, "lifetime_ps": 72, "percent_of_heat": 2.7}, {"branch": 3, "at": "q = (1/7, 0, 0)", "equivalent_wavevectors": 4, "frequency_cm-1": 58, "speed_km_per_s": 7.9, "lifetime_ps": 18, "percent_of_heat": 2.5}, {"branch": 2, "at": "q = (1/7, 0, 1/7)", "equivalent_wavevectors": 8, "frequency_cm-1": 51, "speed_km_per_s": 4.8, "lifetime_ps": 22, "percent_of_heat": 2.0}, {"branch": 3, "at": "q = (0, 0, 1/7)", "equivalent_wavevectors": 2, "frequency_cm-1": 69, "speed_km_per_s": 8.9, "lifetime_ps": 18, "percent_of_heat": 1.8}, {"branch": 3, "at": "q = (1/7, 1/7, 1/7)", "equivalent_wavevectors": 8, "frequency_cm-1": 95, "speed_km_per_s": 7.4, "lifetime_ps": 8.9, "percent_of_heat": 1.7}], "heat_capacity_weighted_anharmonic_linewidth_percent_of_frequency": 1.4, "cubic_forces_at_classical_thermal_displacements_percent_of_harmonic": 13, "four_phonon_percent_of_heat_carrying_phonons_scattering": 5, "tunnelling_percent_of_conductivity": 4}, "ground_state": {"method": "r²SCAN", "program": "dft", "energy_above_hull_meV_per_atom": 20, "magnetic_order": "none"}, "notes_on_the_results": {"notes": ["The conductivity would be 5% higher without four-phonon scattering, and 1% higher in the relaxation-time approximation.", "Our own correction for the longest sound waves, which phono3py's mesh samples poorly, gives 11% of the conductivity.", "Tunnelling isn't calculated again for the mean values without four-phonon scattering, with one isotope of each element and in grains, but is held at 0.51 W/(m K).", "By the fitted force constants, the lowest optical mode at Γ is 109 cm⁻¹, moving the atoms mostly perpendicular to c, with 100% of its kinetic energy on O; and the lowest mode of the waves that double the cell, at the zone-boundary point q = (0, 0, 1), is 85 cm⁻¹, moving the atoms mostly perpendicular to c, with 46% of its kinetic energy on Zr, 38% on Ge and 16% on O.", "A separate calculation of its harmonic spectrum, by frozen waves, found no imaginary mode at its own wavevectors.", "The remaining notes are on the crystal's structure and ground state.", "The crystal lies 20 meV per atom above another structure of this formula, a measured one (COD 1542115) in space group I4_1/a."]}, "run_times": {"this_property": ["Drawing of randomly displaced supercells: 2 s on 4 vCPUs (Intel Xeon).", "r²SCAN single point, 42 runs: from 15 s (48 atoms, 4 k-points) to 32 s (48 atoms, 9 k-points) on 4 vCPUs (AMD EPYC), summing to 16 min.", "r²SCAN single point, 38 runs: from 9 s to 16 s (both of those: 60 atoms, 2×2×2 k-mesh) on 16 vCPUs, summing to 7.4 min.", "r²SCAN DFPT permittivity and Born charges with their ground state (12 atoms, 4×4×4 k-mesh, further k-points of its own for the field's response): 17 s on 4 vCPUs (AMD EPYC).", "phono3py and FourPhonon, phonon Boltzmann transport with three-phonon scattering and randomly sampled four-phonon processes, after a fit of force constants to given forces (12 atoms, 686 three-phonon q-points): 2.9 min on 16 vCPUs (Intel Xeon).", "Together these used 3.8 vCPU-hours."]}}